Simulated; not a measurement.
{"formula": "La4MgTi3O12", "space_group": "P-1", "property": "band gap and magnetic moments under pressure", "method": {"name": "r²SCAN+U (U = 1.4 eV on Ti), from cells of slightly less and more volume with the shape and atoms relaxed, at 0 K", "program": "dft", "known_error": "In our tests of r²SCAN on nine mostly stiff crystals without moments, the gap's dE/d ln V was on average 1.0 eV from the measured one and its dE/dP 7 meV per GPa, though a soft crystal's error per GPa can be many times that, and those tests say nothing of a magnet's slopes."}, "notes": ["The remaining notes are on the crystal's structure and ground state.", "r²SCAN+U can choose the wrong magnetic order, or give one to a crystal that really has none.", "A U can give moments to a compound with one d electron that really has none, as it does the metal SrVO₃, and VO₂, whose ions really pair."], "caution": "The crystal's structure or ground state is in some doubt; see the notes after the results.", "values": {"gap_slope_with_pressure_meV_per_GPa": -17.3, "gap_slope_with_log_volume_eV": 2.74, "least_direct_gap_slope_with_log_volume_eV": 2.48, "log_moment_slope_with_log_volume": 0.13, "hydrostatic_bulk_modulus_GPa": 159}, "structure": {"cell": {"a": 5.6, "b": 5.631, "c": 7.894, "alpha": 89.15, "beta": 90, "gamma": 89.62}, "sites": [["La", "2i", 0.0107, 0.4543, 0.2476], ["La", "2i", 0.496, 0.9628, 0.2489], ["Mg", "1a", 0, 0, 0], ["Ti", "1b", 0, 0, 0.5], ["Ti", "1e", 0.5, 0.5, 0], ["Ti", "1h", 0.5, 0.5, 0.5], ["O", "2i", 0.0812, 0.9836, 0.7463], ["O", "2i", 0.2243, 0.7058, 0.0419], ["O", "2i", 0.2115, 0.6989, 0.4575], ["O", "2i", 0.2952, 0.204, 0.4574], ["O", "2i", 0.2929, 0.2215, 0.0432], ["O", "2i", 0.4191, 0.4868, 0.7569]], "relaxed_in": "r²SCAN+U (U = 1.4 eV on Ti)", "starting_structure": "a calculated one from the Materials Project"}, "ground_state": {"method": "r²SCAN+U", "program": "dft", "energy_above_hull_meV_per_atom": 2, "band_gap_eV": 0.76, "magnetic_order": "ferromagnetic", "kind_of_order_is_decided_in_this_method": false}, "notes_on_the_results": {"notes": ["With 2% less and more volume (steps of 0.02 in ln V), and the shape and atoms relaxed, in the same magnetic order, the pressure changes by +3.31 and −3.03 GPa, which is a bulk modulus of 159 GPa. Each 1% of volume changes a by 0.23%, b by 0.49% and c by 0.27%, and the angles too.", "The r²SCAN+U gap changes by −53 meV when squeezed and by +57 meV when stretched, so dE/d ln V is 2.74 eV and dE/dP is −17.3 meV per GPa.", "The least direct gap changes by −47 meV when squeezed and by +53 meV when stretched, so its dE/d ln V is 2.48 eV and its dE/dP is −15.7 meV per GPa.", "The integral of the spin density's size, which is 0.11 μB per atom, changes by −0.23% when squeezed and by +0.28% when stretched, so d ln m/d ln V is 0.13. The net moment doesn't change.", "The remaining notes are on the crystal's structure and ground state.", "Learned potentials relaxed some other structures of this formula and put them higher, and DFT didn't calculate them, so one may still be lower.", "The magnetic order is undecided, since the lowest states are too close to rank with confidence.", "The gap depends on the order: in r²SCAN+U and on the same k-points, another state, with opposed spins and no net moment, has a gap that is 0.09 eV wider."]}, "run_times": {"this_property": ["r²SCAN+U relaxation in a fixed cell, 11 runs (20 atoms, 150 k-points, spin-polarised): from 67 s (4 steps) to 2.3 min (6 steps) on 16 vCPUs (AMD EPYC), summing to 19 min.", "r²SCAN+U single point with band energies, 3 runs (20 atoms, 150 k-points, spin-polarised): from 36 s (bands at 66 k-points) to 50 s (bands at 82 k-points) on 16 vCPUs (AMD EPYC), summing to 2.1 min.", "Together these used 5.7 vCPU-hours."]}}